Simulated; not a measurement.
{"formula": "NiPd2Au", "space_group": "R-3m", "property": "optical response and colour of a metal", "method": {"name": "r²SCAN", "program": "dft", "known_error": "In our tests on 21 metals, its reflectance near 633 nm missed the measured one by 4 percentage points in the median, but by 19 to 28 in copper, TiN and AuAl₂, and in an earlier test by 38 in VN."}, "notes": ["The spectrum is that of independent particles, without local fields or spin–orbit coupling. The free electrons' damping isn't calculated, but taken as 0.1 eV. The transitions between bands are smeared by 0.1 eV, and their lifetimes, which would smooth peaks and dips, are left out.", "A reflectance is a flat surface's at normal incidence, and the colour is that of its mirror reflection in daylight. They and ε are means over polarisations. The film is free-standing and has that mean ε, and the sunlight is AM1.5G. The sphere is far smaller than the wavelength, and a value for a range is a mean over photon energy.", "r²SCAN puts the filled d bands of Au too high, so any transitions from them begin too low, in a true metal by some tenths of an eV. These are the figures of the magnetic order that is given, and can change much with that order. The plasma energy and colour can be far off if the moments are false.", "The lowest plasmon is taken as the first energy at which ε₁ rises through zero with an ε₂ under 2, or under 5 if that zero is sharp.", "The remaining notes are on the crystal's structure and ground state.", "r²SCAN can give a metal moments that are too large, or that the real one lacks, and can choose the wrong order."], "values": {"unscreened_plasma_energy_of_free_electrons_eV": 6.29, "least_unscreened_plasma_energy_over_polarisations_eV": 5.26, "polarisation_of_plasmon_and_onset": "across c", "lowest_plasmon_eV": null, "interband_onset_eV": null, "reflectance_percent": {"450 nm": 63, "550 nm": 64, "633 nm": 66, "650 nm": 66}, "permittivity_at_633_nm": {"ε1": -11, "ε2": 21}, "interband_ε2": {"0.5 eV": 40, "0.75 eV": 43, "1 eV": 43, "1.25 eV": 34, "1.5 eV": 29, "2 eV": 20, "3 eV": 11, "5 eV": 4.7}, "plasmonic_quality_−ε1/ε2_at_633_nm": 0.49, "colour_CIELAB": {"L*": 84, "a*": 0, "b*": 1, "C*": 1}, "sunlight_absorbed_by_an_opaque_piece_percent": 31, "daylight_through_a_10_nm_film_percent": 21, "width_of_hyperbolic_range_eV": 0.0, "absorption_of_a_small_sphere_in_water_um2_per_um3": {"400 to 700 nm": 15, "700 to 1350 nm": 3.9}, "mean_interband_ε2_from_800_to_2500_nm": 38}, "structure": {"cell": {"a": 2.784, "c": 26.47}, "sites": [["Ni", "3a", 0, 0, 0], ["Pd", "6c", 0, 0, 0.2576], ["Au", "3b", 0, 0, 0.5]], "relaxed_in": "r²SCAN", "starting_structure": "a calculated one from the Alexandria database"}, "ground_state": {"method": "r²SCAN", "program": "dft", "energy_above_hull_meV_per_atom": 41, "magnetic_order": "ferromagnetic"}, "notes_on_the_results": {"notes": ["The free electrons' plasma energy is 6.29 eV (6.7 across c and 5.3 along c). The plasmon is given for light polarised across c, where the crystal conducts best. That polarisation's ε₁ first rises through zero at 7.43 eV, but with an ε₂ of 2.9 that is too damped to count as a plasmon. With such a loss a zero counts only if its width is under a fifth of its energy, and this one's width is more than that energy. That polarisation has no plasmon up to 24 eV.", "Up to 8 eV, the mean ε₂ of the transitions between bands has a local peak of 46 at 0.9 eV. For light polarised across c, the ε₂ of the transitions between bands is already over 1 at 0.3 eV, the lowest energy that is looked at, so no onset is given.", "At 633 nm, depending on the polarisation, it reflects 65% across c and 67% along c, a contrast of 3 points by the unrounded values.", "The absorption of a small sphere of it in water has no strong, clear peak between 0.5 and 5 eV, but rises to 95 μm² per μm³ by 5 eV. The sphere's plasmon needs ε₁ near −3.5 and a small ε₂.", "From 0.71 eV to 0.79 eV, ε₁ is negative for one polarisation and positive for another. But to count as hyperbolic it has to be larger in size than ε₂ in both, and no such range is 0.05 eV wide. Within that stretch it comes nearest at 0.76 eV, where ε is −51 + 46i across c and 2.7 + 67i along c."]}, "run_times": {"this_property": ["r²SCAN single point with independent-particle optics (4 atoms, 3,456 k-points, 74 bands, k·p interpolation between the k-points, spin-polarised): 6.8 min on 4 vCPUs (Intel Xeon)."]}}